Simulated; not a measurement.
{"formula": "Ca4PtAu", "space_group": "P4/mmm", "property": "plasma frequency and Fermi velocity", "method": {"name": "r²SCAN", "program": "The DFT code and BoltzTraP2 26.3.1", "known_error": "In our tests on 28 metals, its plasma frequencies missed the measured ones by 13% in the median and were mostly too high, most of all in the magnets Fe and FeSn, at 1.7 and 2.6 times the measured."}, "notes": ["BoltzTraP2 interpolated the bands from 126 irreducible k-points. The sums over the Fermi surface are at 300 K, without spin–orbit coupling. The plasma frequency is Drude's, unscreened. All electrons are taken to have one mean free path λ, which isn't calculated. Correlations that make electrons heavier are left out."], "values": {"plasma_frequency_eV": 3.34, "rms_fermi_velocity_1e5_m_per_s": 5.49, "resistivity_times_mean_free_path_1e-16_ohm_m2": 24.7, "lowest_plasma_frequency_eV": 3.3, "highest_plasma_frequency_eV": 3.44, "resistivity_times_mean_free_path_along_best_axis_1e-16_ohm_m2": 23.7, "resistivity_times_mean_free_path_along_worst_axis_1e-16_ohm_m2": 25.3}, "structure": {"cell": {"a": 4.984, "c": 7.089}, "sites": [["Ca", "4i", 0, 0.5, 0.2423], ["Pt", "1a", 0, 0, 0], ["Au", "1d", 0.5, 0.5, 0.5]], "relaxed_in": "r²SCAN", "starting_structure": "a calculated one from the Alexandria database"}, "ground_state": {"method": "r²SCAN", "program": "dft", "energy_above_hull_meV_per_atom": 46, "magnetic_order": "none"}, "notes_on_the_results": {"notes": ["The plasma frequency is 3.30 eV in the ab plane and 3.44 along c, with a root mean square of 3.34. On their own k-mesh, these sums have 0.42 states per eV and atom at the Fermi level.", "The resistivity times λ is 25.3 × 10⁻¹⁶ Ω m² in the ab plane and 23.7 along c, with a harmonic mean of 24.7."]}, "run_times": {"this_property": ["r²SCAN single point with band energies, 2 runs (6 atoms, 256 k-points): 9 s (bands at 54 k-points) and 9 s (bands at 126 k-points) on 4 vCPUs (AMD EPYC).", "r²SCAN single point with band energies (6 atoms, 256 k-points, bands at 320 k-points): 11 s on 16 vCPUs (AMD EPYC).", "BoltzTraP2, band interpolation and Boltzmann transport, 2 runs (6 atoms, 5 bands): 3 s (54 irreducible k-points) and 3 s (126 irreducible k-points) on 4 vCPUs (Intel Xeon).", "Together these used 4.5 vCPU-minutes."]}}